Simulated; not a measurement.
{"formula": "Sc2Ir5B4", "space_group": "Fmmm", "property": "orbital make-up of the electronic states", "method": {"name": "r²SCAN, with Löwdin's projections of the states", "program": "our DFT code", "known_error": "In our tests on 61 crystals, our DFT code and VASP agreed within 0.05 eV on a centre and 1 point on a share nine times in ten, but another choice of orbitals often changes a share by 10 to 60% of itself, and typically moves a centre by 0.1 eV, or by 0.3 for an early metal's d and 0.7 for a metal's p."}, "notes": ["Our DFT code projects the states on free atoms' orbitals, made orthogonal by Löwdin's method, and our own script averages over energy, so counts and shares are approximate.", "A shell's centre is the mean energy of the middle 80% of its filled states, over all its element's atoms, and its marks are the means around their 10% and 90% points. Its count includes its share of the bonds, so a formally empty shell has one too.", "Energies are from the Fermi level, and states are counted down to −12 eV, or −17 for Sc 3d and B 2p. A shell may have gaps between its marks, so its centre is a mean and needn't be a level. Weight in a distant band can pull a mark far out, and the centre too.", "Densities of states are of both spins, and are converged to about 5%, except beside narrow peaks and in dips. Those at the Fermi level are averaged over about 0.1 eV, so beside a steep edge they take in its tail.", "The rest of the states lies in shells that aren't named, such as most elements' outer s, or in no orbital, as between the atoms. Most metals' empty p shells aren't projected on, so their neighbours' counts and shares take in part of that weight.", "The d shell of Sc is wide enough to take in part of the neighbours' states, so its weight in the filled states and at the Fermi level can be too high.", "These states are calculated without spin–orbit coupling, which would split Ir 5d."], "structure": {"cell": {"a": 5.411, "b": 9.439, "c": 11.304}, "sites": [["Sc", "8i", 0, 0, 0.3644], ["Ir", "4a", 0, 0, 0], ["Ir", "8e", 0.25, 0.25, 0], ["Ir", "8f", 0.25, 0.25, 0.25], ["B", "16m", 0, 0.151, 0.1361]], "relaxed_in": "r²SCAN", "starting_structure": "a calculated one, made by putting other elements into a structure from the Materials Project or the Crystallography Open Database and relaxing it with the learned potential PET-OMat"}, "values": {"filled_shells": {"Sc 3d": {"electrons_per_atom": 1.7, "centre_eV": -2.71, "lower_mark_eV": -6.7, "upper_mark_eV": -0.3}, "Ir 5d": {"electrons_per_atom": 7.8, "centre_eV": -4.24, "lower_mark_eV": -7.6, "upper_mark_eV": -1.6}, "B 2p": {"electrons_per_atom": 2.6, "centre_eV": -5.19, "lower_mark_eV": -8.1, "upper_mark_eV": -1.7}}, "states_at_the_fermi_level_per_eV_per_atom": 0.3, "mean_states_per_eV_per_atom_in_ranges_from_the_fermi_level": {"−1.5 to 0 eV": 0.32, "−0.3 to 0 eV": 0.22, "0 to 0.3 eV": 0.36, "0 to 1.5 eV": 0.54}, "shares_at_the_fermi_level_percent": {"Sc 3d": 44, "Ir 5d": 29, "B 2p": 13, "the rest": 14}, "states_at_the_fermi_level_per_eV_per_atom_of_its_element": {"Sc 3d": 0.73, "Ir 5d": 0.19, "B 2p": 0.11}}, "ground_state": {"method": "r²SCAN", "program": "our DFT code", "energy_above_hull_meV_per_atom": 53, "magnetic_order": "none"}, "notes_on_the_results": {"notes": ["Within 1.5 eV of the Fermi level the density of states, per eV and atom and averaged over about 0.1 eV, is highest (0.88) at +1.35 eV. Within 1.5 eV of the Fermi level it is lowest (0.14) at −0.50 eV."]}, "run_times": {"this_property": ["Our DFT code, r²SCAN single point with density of states (11 atoms, 8×8×8 k-mesh, 15×15×15 k-mesh for the density of states): 27 s on 16 vCPUs (AMD EPYC)."]}}